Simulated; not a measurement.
{"formula": "TaMn2Pt3", "space_group": "P4/mmm", "property": "magnetic ground state among collinear orders", "method": {"name": "r²SCAN", "program": "dft", "known_error": "On metals of V to Ni other than oxides and halides in our tests, it told rightly whether a magnet has a net moment or is an antiferromagnet in 82 of 96, made strong magnets' net moments 14% too large on average, and gave moments to 13 of 22 that have no magnetic order. Its competing phases and elements may have used any of our builds. Put on one zero, their energies agreed within 0.13 meV per atom in nine of ten, but about one magnetic run in fifty ended in another state."}, "notes": ["The moments are spins alone, and a site's is that within a sphere whose radius is about 0.4 of its atom's shortest bond.", "The values with spin–orbit coupling rest on a further run, with no atom moved and the spins started along c. All the others leave it out.", "Plain r²SCAN's moments in the antiferromagnetic metals that we tested were about right where the measured ones are large, but 1 to 2 μB too high where those are about 2 μB or less. Plain r²SCAN also gives moments, small or large, to many metals that have no magnetic order.", "r²SCAN's large moments on Mn made several metals' volumes over 5% too large in our tests."], "caution": "Some of these results are doubtful; see the notes after them.", "values": {"magnetic_order": "antiferromagnetic", "kind_of_order_is_decided_in_this_method": true, "net_moment_μB_per_formula_unit": 0.0, "site_moments_μB": {"Ta": [0.15, -0.15], "Mn": [4.05, -4.05]}, "with_spin_orbit": {"sizes_of_spin_moments_μB": {"Mn": 4.03}}, "without_it_on_the_same_k_points": {"sizes_of_spin_moments_μB": {"Mn": 4.05}}, "list_of_orders": [{"order": "the ground state's order (spins opposed in all of the Mn–Mn pairs at 2.87 Å, none at 3.57 Å and none at 7.64 Å)", "energy_meV_per_magnetic_atom": -164}, {"order": "spins opposed in all of the Mn–Mn pairs at 2.87 Å, none at 3.57 Å and all at 7.64 Å", "energy_meV_per_magnetic_atom": -134}, {"order": "spins opposed in all of the Mn–Mn pairs at 2.87 Å, all at 3.57 Å and none at 7.64 Å", "energy_meV_per_magnetic_atom": -107}, {"order": "spins opposed in all of the Mn–Mn pairs at 2.87 Å, all at 3.57 Å and all at 7.64 Å", "energy_meV_per_magnetic_atom": -101}, {"order": "parallel spins", "energy_meV_per_magnetic_atom": 0}]}, "structure": {"cell": {"a": 2.826, "c": 11.428}, "sites": [["Ta", "1a", 0, 0, 0], ["Mn", "2g", 0, 0, 0.3394], ["Pt", "1d", 0.5, 0.5, 0.5], ["Pt", "2h", 0.5, 0.5, 0.1733]], "relaxed_in": "r²SCAN", "starting_structure": "a calculated one from the Alexandria database"}, "ground_state": {"method": "r²SCAN", "program": "dft", "energy_above_hull_meV_per_atom": 6}, "notes_on_the_results": {"notes": ["By their coarse meshes of k-points, the list's energies can be several meV off.", "Spins are opposed in all of the Mn–Mn pairs at 2.83 Å and in none at 3.67 Å. The spins form alternating (110) layers, 2.0 Å apart.", "This is the lowest state found from 13 collinear starts. The list's distances and energies, per Mn, are from rougher runs with fewer k-points, on the structure relaxed from parallel spins. With the two compared states relaxed and with the full k-points, this state lies 183 meV per Mn below parallel spins. The list leaves out further states, from −76 up."]}}